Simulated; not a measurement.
{"formula": "Ca3Ir", "space_group": "Pnma", "property": "plasma frequency and Fermi velocity", "method": {"name": "r²SCAN", "program": "The DFT code and BoltzTraP2 26.3.1", "known_error": "In our tests on 28 metals, its plasma frequencies missed the measured ones by 13% in the median and were mostly too high, most of all in the magnets Fe and FeSn, at 1.7 and 2.6 times the measured."}, "notes": ["BoltzTraP2 interpolated the bands from 546 irreducible k-points. The sums over the Fermi surface are at 300 K, without spin–orbit coupling. The plasma frequency is Drude's, unscreened. All electrons are taken to have one mean free path λ, which isn't calculated. Correlations that make electrons heavier are left out."], "structure": {"cell": {"a": 7.757, "b": 9.252, "c": 6.412}, "sites": [["Ca", "4c", 0.0426, 0.25, 0.1384], ["Ca", "8d", 0.166, 0.0667, 0.6573], ["Ir", "4c", 0.3733, 0.25, 0.9564]], "relaxed_in": "r²SCAN", "starting_structure": "a calculated one from the Alexandria database"}, "values": {"plasma_frequency_eV": 2.4, "rms_fermi_velocity_1e5_m_per_s": 3.87, "resistivity_times_mean_free_path_1e-16_ohm_m2": 34.7, "lowest_plasma_frequency_eV": 2.26, "highest_plasma_frequency_eV": 2.56, "resistivity_times_mean_free_path_along_best_axis_1e-16_ohm_m2": 31.0, "resistivity_times_mean_free_path_along_worst_axis_1e-16_ohm_m2": 37.6}, "ground_state": {"method": "r²SCAN", "program": "dft", "energy_above_hull_meV_per_atom": 0, "magnetic_order": "none"}, "notes_on_the_results": {"notes": ["The plasma frequency is 2.56 eV along c, 2.37 along b and 2.26 along a, with a root mean square of 2.40. On their own k-mesh, these sums have 0.42 states per eV and atom at the Fermi level.", "The resistivity times λ is 31.0 × 10⁻¹⁶ Ω m² along c, 36.3 along b and 37.6 along a, with a harmonic mean of 34.7."]}, "run_times": {"this_property": ["r²SCAN single point with band energies, 7 runs (16 atoms, 120 k-points): from 18 s (bands at 39 k-points) to 43 s (bands at 546 k-points) on 16 vCPUs (AMD EPYC), summing to 3.7 min.", "BoltzTraP2, band interpolation and Boltzmann transport, 4 runs (16 atoms, 6 bands): from 2 s (39 irreducible k-points) to 3 s (546 irreducible k-points) on 4 vCPUs (AMD EPYC), summing to 10 s.", "Together these used 60 vCPU-minutes."]}}